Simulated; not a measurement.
{"formula": "TiVCP", "space_group": "P-3m1", "property": "optical response and colour of a metal", "method": {"name": "r²SCAN", "program": "dft", "known_error": "In our tests on 21 metals, its reflectance near 633 nm missed the measured one by 4 percentage points in the median, but by 19 to 28 in copper, TiN and AuAl₂, and in an earlier test by 38 in VN."}, "notes": ["The spectrum is that of independent particles, without local fields or spin–orbit coupling. The free electrons' damping isn't calculated, but taken as 0.1 eV. The transitions between bands are smeared by 0.1 eV, and their lifetimes, which would smooth peaks and dips, are left out.", "A reflectance is a flat surface's at normal incidence, and the colour is that of its mirror reflection in daylight. They and ε are means over polarisations. The film is free-standing and has that mean ε, and the sunlight is AM1.5G. The sphere is far smaller than the wavelength, and a value for a range is a mean over photon energy. The dip is the lowest clear local minimum from 390 to 750 nm, and its place is only rough.", "The lowest plasmon is taken as the first energy at which ε₁ rises through zero with an ε₂ under 2, or under 5 if that zero is sharp. The strongest peak of energy loss can lie far higher. Over 8 eV ε₁ often grazes zero, so the plasmon can be many eV wide, and another zero could have counted. Its energy hasn't been tested against measurement."], "values": {"unscreened_plasma_energy_of_free_electrons_eV": 2.87, "polarisation_of_plasmon_and_onset": "none, as they are those of the mean ε", "lowest_plasmon_eV": 21.9, "interband_onset_eV": null, "reflectance_percent": {"450 nm": 43, "550 nm": 52, "633 nm": 53, "650 nm": 54}, "permittivity_at_633_nm": {"ε1": 1.4, "ε2": 20}, "dip_in_reflectance": {"wavelength_nm": 430, "reflectance_percent": 42}, "interband_ε2": {"0.5 eV": 62, "0.75 eV": 53, "1 eV": 42, "1.25 eV": 35, "1.5 eV": 29, "2 eV": 19, "3 eV": 13, "5 eV": 11}, "colour_CIELAB": {"L*": 77, "a*": -2, "b*": 9, "C*": 9}, "sunlight_absorbed_by_an_opaque_piece_percent": 44, "daylight_through_a_10_nm_film_percent": 25, "width_of_hyperbolic_range_eV": 0.0, "absorption_of_a_small_sphere_in_water_um2_per_um3": {"400 to 700 nm": 14, "700 to 1350 nm": 4.8}, "mean_interband_ε2_from_800_to_2500_nm": 43}, "structure": {"cell": {"a": 3.117, "c": 11.174}, "sites": [["Ti", "2d", "1/3", "2/3", 0.1044], ["V", "2d", "1/3", "2/3", 0.4061], ["C", "1a", 0, 0, 0], ["C", "1b", 0, 0, 0.5], ["P", "2d", "1/3", "2/3", 0.7386]], "relaxed_in": "r²SCAN", "starting_structure": "a calculated one from the Open Quantum Materials Database"}, "ground_state": {"method": "r²SCAN", "program": "dft", "energy_above_hull_meV_per_atom": 0, "magnetic_order": "none"}, "notes_on_the_results": {"notes": ["The free electrons' plasma energy is 2.87 eV (2.8 across c and 2.9 along c). The mean ε₁ first rises through zero at 0.35 eV, but with an ε₂ of 85 that is too damped to count as a plasmon. The lowest zero that is sharp, or has little loss, is the plasmon at 21.90 eV.", "Up to 8 eV, the mean ε₂ of the transitions between bands has a local peak of 17 at 3.9 eV. It is already over 1 at 0.3 eV, the lowest energy that is looked at, so no onset is given. A clear window, in which it stays under 1 just above the plasmon, is looked for only where the plasmon lies under 5 eV.", "At 633 nm, by axis, ε is 6.0 + 19i across c and −7.7 + 21i along c. Depending on the polarisation, it reflects 49% across c and 62% along c, a contrast of 14 points by the unrounded values.", "The absorption of a small sphere of it in water has no strong, clear peak between 0.5 and 5 eV, but rises to 45 μm² per μm³ by 5 eV. The sphere's plasmon needs ε₁ near −3.5 and a small ε₂.", "From 1.54 eV to 2.91 eV, ε₁ is negative for one polarisation and positive for another, and that is the widest of several such stretches. But to count as hyperbolic it has to be larger in size than ε₂ in both, and no such range is 0.05 eV wide. Within that stretch it comes nearest at 1.88 eV, where ε is 6.1 + 18i across c and −9.8 + 24i along c."]}, "run_times": {"this_property": ["r²SCAN single point with independent-particle optics (8 atoms, 784 k-points, 86 bands, k·p interpolation between the k-points): 51 s on 4 vCPUs (AMD EPYC)."]}}